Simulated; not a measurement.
{"formula": "BaAg2GeTeS3", "space_group": "P1", "property": "spin–orbit splittings at the band edges", "method": {"name": "r²SCAN with spin–orbit coupling", "program": "dft", "known_error": "In our tests on 11 semiconductors with no atom heavier than tellurium, r²SCAN's split-off energies were typically 5% under the measured ones (in Carrier and Wei, arXiv:cond-mat/0403409), while its gaps are usually too narrow, and its spin splittings have had only one test against measurement (Sakano et al., arXiv:1205.3005)."}, "notes": ["The bands, and so the gap, were made self-consistent with spin–orbit coupling, with no atom moved.", "Coordinates of k are in the reciprocal axes of the conventional cell.", "The remaining notes are on the crystal's structure and ground state.", "r²SCAN+rVV10 puts Cu's and Ag's filled d levels too high, so such a compound's gap is typically 0.6 to 1.1 eV too narrow, and can close."], "caution": "Some of these results are doubtful; see the notes after them.", "structure": {"cell": {"a": 6.277, "b": 6.355, "c": 6.509, "alpha": 112.88, "beta": 114.03, "gamma": 98.78}, "sites": [["Ag", "1a", 0, 0, 0], ["Ag", "1a", 0.4074, 0.3532, 0.0298], ["Ba", "1a", 0.2233, 0.6607, 0.5462], ["Ge", "1a", 0.6632, 0.1142, 0.4728], ["Te", "1a", 0.0145, 0.497, 0.9019], ["S", "1a", 0.3162, 0.1445, 0.4726], ["S", "1a", 0.6607, 0.1095, 0.1278], ["S", "1a", 0.7252, 0.79, 0.5029]], "relaxed_in": "r²SCAN+rVV10", "starting_structure": "a calculated one from the Open Quantum Materials Database"}, "values": {"r²SCAN_gap_without_the_coupling_eV": 0.75, "r²SCAN_gap_with_the_coupling_eV": 0.75, "valence_top_at": "near k = (0.49, 0.5, −0.49)", "conduction_bottom_at": "near k = (0.49, 0.5, −0.49)", "valence_spin_splitting_meV": 2, "valence_spin_splitting_coefficient_α_eV_Å": 0.09, "conduction_spin_splitting_meV": 3, "conduction_spin_splitting_coefficient_α_eV_Å": 0.13}, "ground_state": {"method": "r²SCAN+rVV10", "program": "dft", "energy_above_hull_meV_per_atom": 50, "magnetic_order": "none"}, "notes_on_the_results": {"notes": ["r²SCAN's gap with the coupling, 0.75 eV, is well under HSE06's with spin–orbit coupling, 1.30, which can make the spin splittings many times too large.", "Without the coupling, neither edge is a threefold level that lies clear of the other bands, so no split-off energy is given.", "Spins at the valence edge: the band's two branches lie 2.2 meV apart. The edge lies 0.012 Å⁻¹ from the zone-boundary point k = (0.5, 0.5, −0.5), where time reversal makes them meet, and under 1 meV higher than the band there. Near that point they part by 2αk, with a linear coefficient α of 0.09 eV Å roughly along [3 −1 −2], 0.05 roughly along [1 −3 1], and next to nothing at right angles to both. The spins mix Rashba's pattern with a radial one. Their component along any one axis makes up at most 75% of their squared length, with each direction of k weighted by its splitting squared. Rashba's pattern makes up 53% of the spins' squared length, with the same weights.", "Spins at the conduction edge: the band's two branches lie 3.0 meV apart. The edge lies 0.013 Å⁻¹ from the zone-boundary point k = (0.5, 0.5, −0.5), where time reversal makes them meet, and under 1 meV lower than the band there. Near that point they part by 2αk, with a linear coefficient α of 0.13 eV Å roughly along [1 0 3], 0.08 roughly along [1 −3 −1], and next to nothing at right angles to both. The spins mix Rashba's pattern with a radial one. Their component along any one axis makes up at most 72% of their squared length, with each direction of k weighted by its splitting squared. Rashba's pattern makes up 62% of the spins' squared length, with the same weights."]}, "run_times": {"this_property": ["r²SCAN single point (8 atoms, 4×4×4 k-mesh): 17 s on 4 vCPUs (AMD EPYC).", "r²SCAN single point (8 atoms, 6×6×6 k-mesh): 13 s on 16 vCPUs (AMD EPYC).", "r²SCAN single point with band energies (8 atoms, 5×5×5 k-mesh, bands at 322 k-points): 24 s on 16 vCPUs (AMD EPYC).", "r²SCAN single point with band energies, 2 runs (8 atoms, 5×5×5 k-mesh): 27 s (bands at 30 k-points) and 30 s (bands at 24 k-points) on 4 vCPUs (AMD EPYC).", "r²SCAN+SOC single point with band energies (8 atoms, 80 k-points, with a search for the band edges over many further k-points): 57 s on 16 vCPUs (AMD EPYC).", "Together these used 30 vCPU-minutes."]}}